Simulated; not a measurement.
{"formula": "CrGeTe3", "space_group": "R-3", "property": "vacancy", "of": {"defect": "Te vacancy", "charge": 0}, "method": {"name": "r²SCAN+rVV10 supercell, relaxed in a fixed cell", "program": "dft", "known_error": "In 25 pure metals the vacancy's energy was 0.3 eV from the measured one on average and up to 1.1 eV off, and five vacancies other than O's in compounds with a gap were 0.2 to 1.1 eV too low; no alloy or metallic compound was checked, and of magnetic compounds only two oxides, whose O vacancies were 0.3 and 0.9 eV too high."}, "notes": ["It is in a ferromagnetic supercell of 70 atoms that repeats every 12.6 Å.", "In the compound the chemical potential of Te is at most its element's, and wherever it is lower, the vacancy costs less by as much.", "Only the neutral defect was calculated, though in a crystal with a gap a charged one may cost less.", "The values leave out spin–orbit coupling.", "The remaining notes are on the crystal's structure and ground state.", "Without a U, the gap in r²SCAN+rVV10 of a compound with moments on an open d shell can be several times too narrow.", "With spin–orbit coupling a gap in r²SCAN+rVV10 is usually too narrow, so it needn't be nearer the real one than the gap without.", "r²SCAN+rVV10 can choose the wrong magnetic order, or give one to a crystal that really has none."], "structure": {"cell": {"a": 6.875, "c": 20.768}, "sites": [["Cr", "6c", 0, 0, 0.1658], ["Ge", "6c", 0, 0, 0.4427], ["Te", "18f", -0.0029, 0.3671, 0.583]], "relaxed_in": "r²SCAN+rVV10", "starting_structure": "a measured one from the Crystallography Open Database"}, "values": {"formation_energy_with_its_atom_put_in_its_element_eV": 1.85, "the_same_with_no_atom_moved_eV": 2.39, "element_as": "trigonal Te (space group P3_121)", "change_of_net_moment_muB": 0.0}, "ground_state": {"method": "r²SCAN+rVV10", "program": "dft", "energy_above_hull_meV_per_atom": 0, "magnetic_order": "ferromagnetic"}, "notes_on_the_results": {"notes": ["Relaxing moves the nearest atoms: 1 Ge by 0.51 Å inwards; 2 Cr by 0.17 Å outwards.", "The crystal's gap in r²SCAN+rVV10 is 0.59 eV, and the vacancy leaves 1.0 empty states in it, about 0.3 eV above the valence band. Its filled levels lie in the valence band or near it, so any electrons that it frees lie that low, which doesn't rule out a deep donor.", "A learned potential (PET-OMat) gave DFT its first guess, and found no other low minimum by pushing the atoms around this vacancy. From the undistorted crystal, DFT reached the same energy."]}, "run_times": {"this_property": ["The learned potential PET-OMat, relaxations of a supercell with a vacancy (69 atoms, 1 defect position): 52 s on 16 vCPUs (AMD EPYC).", "r²SCAN+rVV10 relaxation in a fixed cell, 3 runs (2×2×2 k-mesh, spin-polarised): from 2.7 min to 3.7 min (both of those: 69 atoms, 7 steps) on 16 vCPUs (AMD EPYC), summing to 9.2 min.", "r²SCAN+rVV10 single point, 5 runs (spin-polarised): from 10 s (10 atoms, 189 k-points) to 4.1 min (69 atoms, 3×3×3 k-mesh) on 16 vCPUs (AMD EPYC), summing to 9.7 min.", "r²SCAN+rVV10 single point (10 atoms, 56 k-points, spin-polarised): 19 s on 4 vCPUs (AMD EPYC).", "Together these used 5.3 vCPU-hours.", "Its runs, timed or not, include those on the perfect crystal, but not any shared ones behind its element's energy."]}}